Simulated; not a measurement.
{"formula": "Nb2Pd8In", "space_group": "C2/m", "property": "plasma frequency and Fermi velocity", "method": {"name": "r²SCAN", "program": "The DFT code and BoltzTraP2 26.3.1", "known_error": "In our tests on 28 metals, its plasma frequencies missed the measured ones by 13% in the median and were mostly too high, most of all in the magnets Fe and FeSn, at 1.7 and 2.6 times the measured."}, "notes": ["BoltzTraP2 interpolated the bands from 7352 irreducible k-points. The sums over the Fermi surface are at 300 K, without spin–orbit coupling. The plasma frequency is Drude's, unscreened. All electrons are taken to have one mean free path λ, which isn't calculated. Correlations that make electrons heavier are left out."], "structure": {"cell": {"a": 14.217, "b": 3.975, "c": 6.422, "beta": 106.32}, "sites": [["Nb", "4i", 0.2799, 0, 0.3407], ["Pd", "4i", 0.0976, 0, 0.4628], ["Pd", "4i", 0.1817, 0, 0.9135], ["Pd", "4i", 0.3525, 0, 0.7944], ["Pd", "4i", 0.4558, 0, 0.2716], ["In", "2a", 0, 0, 0]], "relaxed_in": "r²SCAN", "starting_structure": "a calculated one from the Alexandria database"}, "values": {"plasma_frequency_eV": 2.77, "rms_fermi_velocity_1e5_m_per_s": 2.88, "resistivity_times_mean_free_path_1e-16_ohm_m2": 20.4, "lowest_plasma_frequency_eV": 2.39, "highest_plasma_frequency_eV": 2.95, "resistivity_times_mean_free_path_along_best_axis_1e-16_ohm_m2": 18.2, "resistivity_times_mean_free_path_along_worst_axis_1e-16_ohm_m2": 26.2}, "ground_state": {"method": "r²SCAN", "program": "dft", "energy_above_hull_meV_per_atom": 88, "magnetic_order": "none"}, "notes_on_the_results": {"notes": ["The plasma frequency is 2.95 eV along b, 2.92 at 3° from a and 2.39 at 3° from the normal to the ab plane, with a root mean square of 2.77. On their own k-mesh, these sums have 0.56 states per eV and atom at the Fermi level.", "The resistivity times λ is 18.2 × 10⁻¹⁶ Ω m² at 5° from a, 18.5 along b and 26.2 at 5° from the normal to the ab plane, with a harmonic mean of 20.4."]}, "run_times": {"this_property": ["r²SCAN single point with band energies, 18 runs (11 atoms, 240 k-points): from 20 s (bands at 121 k-points) to 59 s (bands at 919 k-points) on 16 vCPUs (Intel Xeon), summing to 11 min.", "BoltzTraP2, band interpolation and Boltzmann transport, 4 runs (11 atoms, 6 bands): from 4 s (121 irreducible k-points) to 52 s (2,577 irreducible k-points) on 4 vCPUs (AMD EPYC), summing to 67 s.", "BoltzTraP2, band interpolation and Boltzmann transport (11 atoms, 6 bands, 7,352 irreducible k-points): 2.1 min on 32 vCPUs (AMD EPYC).", "Together these used 4.2 vCPU-hours."]}}